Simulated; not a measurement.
{"series": "Mo((CH3)3CN)2(N(CH3)2)2* → Mo((CH3)3CN)2(N(CH3)2)* + N(CH3)2* on Mo(110)", "what_changes": "the layer that covers the face", "about": "These values are gathered from the members' own records, and the series may have further members that aren't given here. A pair of members is compared in the methods that have both. The methods disagree on it if two put it in opposite orders, each by more than any stated margin, and it's otherwise too close to tell if one is within that margin. Signs are counted likewise. A percentage is null where the mean size is within the margin. Agreement between methods doesn't show that they're right.", "quantities": [{"quantity": "the top above the free molecule, in eV", "methods_and_checks": ["Plane-wave PAW DFT. rev-vdW-DF2 made the structures and vibrations, from starts that learned potentials proposed, and r²SCAN+rVV10, optB88-vdW and RPBE are single points on those structures. optB88-vdW is close kin to rev-vdW-DF2, so their agreement shows little. RPBE has no dispersion, so it binds large fragments too weakly, to the slab and to each other. A star marks what is adsorbed. Energies are electronic, with no zero-point energy unless they say so. PET-MAD ran with D3 dispersion. A covered cell keeps its whole layer, and no barrier to getting through that is counted. Against 15 barriers of small molecules on Ru, Rh, Ir and NiAl, derived from measurements (three are those of functionals that match molecular beams, one of them RPBE), the mean absolute error was 0.41 eV (46% of the mean size) in rev-vdW-DF2, 0.50 (55%) in r²SCAN+rVV10, 0.35 (39%) in optB88-vdW and 0.16 (18%) in RPBE. On average rev-vdW-DF2 put the 7 from the gas 0.56 eV (77%) too low, the 5 splittings on the surface 0.29 eV (31%) too low and the 3 recombinations 0.28 eV (22%) too high. In rev-vdW-DF2, 29 differences between them of over 0.2 eV (0.87 on average) were 58% off, and 86% had the right sign. So rev-vdW-DF2 missed our pass mark (0.2 eV and 25%, with differences under 50% off and 85% right in sign). RPBE met it. Trends between faces are barely tested. No measured case had a halogen, a precursor or a large ligand, or was on Mo or a silicide. That check is of clean faces. Among spectators only two values were checked, water's binding among O on Ru and CO's barrier to burning among O on Rh (with 0.44 of a layer, against the measured 0.5), and the mean absolute error was 0.18 eV (20% of the mean size) in rev-vdW-DF2, 0.33 (37%) in r²SCAN+rVV10, 0.18 (21%) in optB88-vdW and 0.27 (30%) in RPBE. These are too few for a pass."], "members": [{"member": "none", "rev-vdW-DF2": -3.97, "r²SCAN+rVV10": -4.54, "optB88-vdW": -4.01, "RPBE": 0.21}, {"member": "(CH3)3CN*, 2 in the cell, or 1.1 a nm²", "note": "On the lowest proposed path DFT found no saddle, and its start relaxed straight to the products. Its own record lists doubts.", "rev-vdW-DF2": -3.86, "r²SCAN+rVV10": -4.41, "optB88-vdW": -3.97, "RPBE": 0.75}, {"member": "N(CH3)2*, 3 in the cell, or 1.7 a nm²", "rev-vdW-DF2": -3.81, "r²SCAN+rVV10": -4.41, "optB88-vdW": -3.93, "RPBE": 1.01}, {"member": "(CH3)3CN*, 4 in the cell, or 2.3 a nm²", "rev-vdW-DF2": -1.28, "r²SCAN+rVV10": -1.8, "optB88-vdW": -1.45, "RPBE": 4.28}, {"member": "C2H5*, 6 in the cell, or 3.4 a nm²", "note": "Its own record lists doubts.", "rev-vdW-DF2": -1.79, "r²SCAN+rVV10": -2.26, "optB88-vdW": -2.07, "RPBE": 2.63}, {"member": "N(CH3)2*, 6 in the cell, or 3.4 a nm²", "note": "Its own record lists doubts.", "rev-vdW-DF2": 0.3, "r²SCAN+rVV10": -0.41, "optB88-vdW": 0.22, "RPBE": 6.2}, {"member": "CO*, 8 in the cell, or 4.6 a nm²", "note": "Its own record lists doubts.", "rev-vdW-DF2": -4.02, "r²SCAN+rVV10": -4.37, "optB88-vdW": -4.35, "RPBE": 0.44}, {"member": "H*, 8 in the cell, or 4.6 a nm²", "rev-vdW-DF2": -3.91, "r²SCAN+rVV10": -4.52, "optB88-vdW": -3.96, "RPBE": 0.3}, {"member": "NH*, 8 in the cell, or 4.6 a nm²", "rev-vdW-DF2": -3.1, "r²SCAN+rVV10": -3.54, "optB88-vdW": -3.23, "RPBE": 1.3}, {"member": "O*, 8 in the cell, or 4.6 a nm²", "rev-vdW-DF2": -3.49, "r²SCAN+rVV10": -4.11, "optB88-vdW": -3.59, "RPBE": 0.91}, {"member": "CH3*, 10 in the cell, or 5.7 a nm²", "note": "Its own record lists doubts.", "rev-vdW-DF2": -0.27, "r²SCAN+rVV10": -0.78, "optB88-vdW": -0.55, "RPBE": 4.88}, {"member": "CO*, 16 in the cell, or 9.1 a nm²", "note": "Its own record lists doubts.", "rev-vdW-DF2": -1.21, "r²SCAN+rVV10": -1.42, "optB88-vdW": -1.41, "RPBE": 1.8}, {"member": "H*, 16 in the cell, or 9.1 a nm²", "rev-vdW-DF2": -3.48, "r²SCAN+rVV10": -4.08, "optB88-vdW": -3.55, "RPBE": 0.82}, {"member": "NH*, 16 in the cell, or 9.1 a nm²", "note": "Its own record lists doubts. ", "r²SCAN+rVV10": -0.81, "optB88-vdW": -0.35, "RPBE": 4.49}, {"member": "O*, 16 in the cell, or 9.1 a nm²", "note": "Its own record lists doubts.", "rev-vdW-DF2": -2.71, "r²SCAN+rVV10": -3.2, "optB88-vdW": -2.81, "RPBE": 1.4}, {"member": "Si*, 20 in the cell, or 11.4 a nm²", "note": "Its own record lists doubts.", "r²SCAN+rVV10": -2.47, "optB88-vdW": -1.92, "RPBE": 1.61}, {"member": "Al*, 25 in the cell, or 14.3 a nm²", "r²SCAN+rVV10": -2.37, "optB88-vdW": -2.0, "RPBE": 1.21}, {"member": "Zn*, 25 in the cell, or 14.3 a nm²", "rev-vdW-DF2": -0.46, "r²SCAN+rVV10": -0.95, "optB88-vdW": -0.74, "RPBE": 2.1}, {"member": "B*, 42 in the cell, or 24.0 a nm²", "note": "Its own record lists doubts.", "rev-vdW-DF2": -3.96, "r²SCAN+rVV10": -4.03, "optB88-vdW": -3.96, "RPBE": -0.33}]}]}